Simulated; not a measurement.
{"formula": "RbLaCdCl6", "space_group": "P-31c", "property": "band gap", "method": {"name": "HSE06, without phonons or spin–orbit coupling, but for the values that name the coupling", "program": "dft"}, "values": {"band_gap_eV": 5.73, "gap_type": "direct", "valence_top_at": "Γ", "conduction_bottom_at": "Γ", "least_direct_gap_eV": 5.73, "band_gap_with_spin_orbit_eV": 5.72}, "structure": {"cell": {"a": 7.09, "c": 13.617}, "sites": [["Rb", "2b", 0, 0, 0], ["La", "2c", "1/3", "2/3", 0.25], ["Cd", "2d", "2/3", "1/3", 0.25], ["Cl", "12i", 0.0171, 0.3823, 0.6364]], "relaxed_in": "r²SCAN+rVV10", "starting_structure": "a calculated one from the Alexandria database"}, "ground_state": {"method": "r²SCAN+rVV10", "program": "dft", "energy_above_hull_meV_per_atom": 87, "band_gap_eV": 4.87, "magnetic_order": "none"}, "notes_on_the_results": {"notes": ["The gap with spin–orbit coupling is HSE06's, less the 0.01 eV that the coupling takes from the gap in r²SCAN on this structure."], "on_the_method": {"known_error": "In our tests on ten ionic halides to which it gave 4 to 6 eV, HSE06 was 1.1 to 2.6 eV narrower than the measured band gap."}}, "run_times": {"this_property": ["HSE06 single point with band energies (18 atoms, 12 k-points, bands at 3 k-points): 26 s on 16 vCPUs (Intel Xeon).", "r²SCAN single point, 2 runs (18 atoms): 15 s (32 k-points) and 20 s (75 k-points) on 4 vCPUs (Intel Xeon).", "r²SCAN single point with band energies (18 atoms, 32 k-points, bands at 28 k-points): 8 s on 16 vCPUs (Intel Xeon).", "r²SCAN single point with band energies (18 atoms, 32 k-points, bands at 3 k-points): 21 s on 4 vCPUs (Intel Xeon).", "r²SCAN+SOC single point with band energies (18 atoms, 32 k-points, with a search for the band edges over many further k-points): 21 s on 16 vCPUs (Intel Xeon).", "Together these used 18 vCPU-minutes.", "Of these, the runs added for a study of the band edges with spin–orbit coupling (methods run: r²SCAN, r²SCAN+SOC) used 11 vCPU-minutes.", "A calculation may also rest on runs that weren't added for it."]}}